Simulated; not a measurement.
{"step": "CH3OH* → CH3O* + H*", "covered_by": "Cl*, 6 in the cell, or 5.6 a nm²", "face": "Rh(211)", "about": "Part of a network of reactions for the thermal atomic layer deposition of Rh on itself. The slab was cut from the crystal at rev-vdW-DF2's lattice (a = 3.811 Å), and is 8.4 Å thick, with its lowest 50% of atoms held. It has (111) terraces three atoms wide, between (100) steps. In rev-vdW-DF2's tests of this slab with Cl, CO and an adatom, a finer k-mesh than the energies' moved an energy of adsorption by up to 0.02 eV (1.3%), a wider cell (where the site was the same) by 0.006 eV (0.4%), and more held layers by 0.03 eV (1.7%), where the percentages are of those energies' mean size. The clean slab has no moment in rev-vdW-DF2, but r²SCAN+rVV10 has a magnetic state that is 2 meV an atom lower, which isn't used.", "method": "Plane-wave PAW DFT in our DFT code. rev-vdW-DF2 made the structures and vibrations, from starts that learned potentials proposed, and r²SCAN+rVV10, optB88-vdW and RPBE are single points on those structures. optB88-vdW is close kin to rev-vdW-DF2, so their agreement shows little. RPBE has no dispersion, so it binds large fragments too weakly, to the slab and to each other. A star marks what is adsorbed. Energies are electronic, with no zero-point energy unless they say so. PET-MAD ran with D3 dispersion. The slab is Rh72, with its lowest 36 atoms held, in a cell of 1.07 nm² by 25 Å, with a dipole correction. Its k-mesh is 2×2 shifted for structures and 3×3 for energies, which are extrapolated from a Gaussian smearing of 0.2 eV. Each energy had a search for lower electronic states. rev-vdW-DF2's also tested for a magnet, and the other methods have spin only where it found one. In a bond or a structure the slab's atoms are marked (s) and the layer's (l), and z is from the slab's highest atom under the layer alone. Atoms count as bonded within 1.22 times the sum of their covalent radii plus 0.1 Å, and hollows of different stacking aren't told apart. Wavenumbers are with the slab held still, so by the reduced mass the stretch of a bond to one of its atoms is too low, by up to about half where that atom is much the lighter. The layer is held still too, so the stretch of a heavy atom's bond to one of its light atoms can be several times too low. The layer's copies are spectators, and whatever the equation names is added to them. Every structure has that same count, which stay whole on the slab but are arranged anew, and its energy is taken against the layer alone, as its own search arranged it, which needn't be the lowest way. What is added can squeeze the spectators into the rest of a small cell, which can cost more than on a wide face at this coverage. Only a metal atom that is added, bare or in a complex, may bond to spectators, and not if one of its ligands is their like. Any other bond to one counts as another species, and so as another step. Whether such a layer would form, or last at a process's temperature, isn't tested here. Each reactant and product is at its lowest found, in a cell of its own with the whole layer.", "the_layer_alone_in_rev-vdW-DF2": {"copies_by_their_bonds": {"Cl to 3 Rh": 3, "Cl to 2 Rh": 3}}, "search": "The learned potential PET-MAD began 18 scans and 40 guesses with the bonds half made, tried tops in 64 further arrangements of the spectators, and refined the lowest. DFT tried 3 of its lowest paths, and a lower one may exist. Moves between sites, of the spectators too, are taken to be faster than the step.", "known_errors": ["Against 15 barriers of small molecules on Ru, Rh, Ir and NiAl, derived from measurements (three are those of functionals that match molecular beams, one of them RPBE), the mean absolute error was 0.41 eV (46% of the mean size) in rev-vdW-DF2, 0.50 (55%) in r²SCAN+rVV10, 0.35 (39%) in optB88-vdW and 0.16 (18%) in RPBE. On average rev-vdW-DF2 put the 7 from the gas 0.56 eV (77%) too low, the 5 splittings on the surface 0.29 eV (31%) too low and the 3 recombinations 0.28 eV (22%) too high. In rev-vdW-DF2, 29 differences between them of over 0.2 eV (0.87 on average) were 58% off, and 86% had the right sign. So rev-vdW-DF2 missed our pass mark (0.2 eV and 25%, with differences under 50% off and 85% right in sign). RPBE met it. Trends between faces are barely tested. No measured case had a halogen, a precursor or a large ligand, or was on Mo or a silicide.", "That check is of clean faces. Among spectators only two values were checked, water's binding among O on Ru and CO's barrier to burning among O on Rh (with 0.44 of a layer, against the measured 0.5), and the mean absolute error was 0.18 eV (20% of the mean size) in rev-vdW-DF2, 0.33 (37%) in r²SCAN+rVV10, 0.18 (21%) in optB88-vdW and 0.27 (30%) in RPBE. These are too few for a pass.", "A lower arrangement may exist. A fragment that is no step's reactant has seldom had such a start.", "Of 161 random states and tops on covered faces, a search twice as long from another seed found one lower by over 0.1 eV for 29 (18%), by 1.12 eV at most, and only a higher one for 25. It found one for 1 of the 2 that had none.", "In 14 random cases with no spin in the narrower cells, VASP's r²SCAN+rVV10 gave the saddles' heights over their two ends within 0.008 eV of this program's on average (1.0% of their mean size), and 0.04 eV at worst."], "outcome": "The top is a saddle that was converged on DFT's forces, with a negative curvature along its mode. DFT relaxations from its two sides gave the structures before and after it. Those could stop at 0.05 eV/Å, so either may be a shelf and no true minimum.", "top_above_the_reactants_eV": {"covered": {"rev-vdW-DF2": 0.93, "r²SCAN+rVV10": 1.01, "optB88-vdW": 0.99, "RPBE": 1.11, "range": "0.18 eV, 18% of their mean size (0.08 eV without RPBE)"}, "clean": {"rev-vdW-DF2": 0.51, "r²SCAN+rVV10": 0.54, "optB88-vdW": 0.58, "RPBE": 0.71}}, "top_above_the_free_molecule_eV": {"covered": {"rev-vdW-DF2": 0.19, "r²SCAN+rVV10": 0.08, "optB88-vdW": 0.15, "RPBE": 1.14, "range": "1.06 eV, 272% of their mean size (0.11 eV without RPBE)", "signs": "agree"}, "clean": {"rev-vdW-DF2": -0.31, "r²SCAN+rVV10": -0.44, "optB88-vdW": -0.28, "RPBE": 0.51}}, "top_above_the_products_eV": {"covered": {"rev-vdW-DF2": 0.57, "r²SCAN+rVV10": 0.67, "optB88-vdW": 0.6, "RPBE": 0.71, "range": "0.14 eV, 22% of their mean size (0.10 eV without RPBE)"}, "clean": {"rev-vdW-DF2": 1.03, "r²SCAN+rVV10": 1.14, "optB88-vdW": 1.09, "RPBE": 1.12}}, "reaction_energy_eV": {"covered": {"rev-vdW-DF2": 0.36, "r²SCAN+rVV10": 0.34, "optB88-vdW": 0.39, "RPBE": 0.4, "range": "0.06 eV, 16% of their mean size (0.05 eV without RPBE)", "signs": "agree"}, "clean": {"rev-vdW-DF2": -0.51, "r²SCAN+rVV10": -0.6, "optB88-vdW": -0.51, "RPBE": -0.41}}, "rise_of_the_top_from_the_clean_face_eV": {"rev-vdW-DF2": 0.49, "r²SCAN+rVV10": 0.52, "optB88-vdW": 0.43, "RPBE": 0.64, "range": "0.21 eV, 40% of their mean size (0.09 eV without RPBE)", "signs": "agree"}, "rates": {"about": "By transition-state theory, at kT/h over the highest in free energy of the top and the two sides, with no tunnelling, diffusion or count of equivalent paths. Where two fragments meet, a constant is per site, and is to be multiplied by both coverages. The adsorbate's atoms vibrate harmonically on a rigid slab, with imaginary modes and those under 50 cm⁻¹ raised to that, which understates the entropy of what is loosely bound. They leave out the layer's own vibrations and the entropy of its arrangements.", "°C": [200, 300, 400], "forward": {"rev-vdW-DF2_zero_point_change_to_the_top_eV": -0.23, "rev-vdW-DF2_prefactor_over_the_top_at_300_°C_per_s": "2.8e+12", "log10_rate_constant_per_s": {"rev-vdW-DF2": [5.0, 6.3, 7.3], "r²SCAN+rVV10": [4.1, 5.6, 6.6], "optB88-vdW": [4.3, 5.8, 6.8], "RPBE": [3.0, 4.7, 5.9], "range": [2.0, 1.6, 1.4], "range_without_RPBE": [0.9, 0.7, 0.7]}}, "backward": {"rev-vdW-DF2_zero_point_change_to_the_top_eV": -0.1, "rev-vdW-DF2_prefactor_over_the_top_at_300_°C_per_s": "8.6e+12", "log10_rate_constant_per_s": {"rev-vdW-DF2": [7.9, 8.8, 9.5], "r²SCAN+rVV10": [6.8, 7.9, 8.7], "optB88-vdW": [7.5, 8.5, 9.2], "RPBE": [6.3, 7.5, 8.4], "range": [1.6, 1.3, 1.1], "range_without_RPBE": [1.1, 0.9, 0.8]}}, "from_the_gas": {"about": "Of an ideal gas that is trapped at every collision, and then either leaves or takes this step, on 15 sites a nm². It assumes a free way to where the path begins, which may be a ready hole in the layer, so the real chance may be orders of magnitude lower.", "collisions_per_site_and_s_at_10_Pa": [14000.0, 13000.0, 12000.0], "log10_chance_per_collision_if_the_way_in_is_free": {"rev-vdW-DF2": [-4.3, -4.1, -4.0], "r²SCAN+rVV10": [-3.1, -3.1, -3.1], "optB88-vdW": [-3.9, -3.8, -3.7], "RPBE": [-14.5, -12.5, -11.1], "range": [11.4, 9.4, 8.0], "range_without_RPBE": [1.2, 1.0, 0.9]}}}, "in_rev-vdW-DF2": {"apart": {"CH3OH*": "O to 1 Rh", "CH3O*": "O to 2 Rh", "H*": "H to 2 Rh"}, "along_the_path": {"before": {"eV_against_the_top_on_the_structures_mesh": -0.95, "parting_O5–H6_Å": 0.98, "bonded": "O to 1 Rh"}, "top": {"eV_against_the_top_on_the_structures_mesh": 0.0, "parting_O5–H6_Å": 1.59, "bonded": "O to 1 Rh; H to 1 Rh"}, "after": {"eV_against_the_top_on_the_structures_mesh": -0.16, "parting_O5–H6_Å": 2.37, "bonded": "O to 1 Rh; H to 2 Rh"}}, "at_the_top": {"bonds_to_the_slab_Å": {"O5–Rh(s)": [2.03], "H6–Rh(s)": [1.74]}, "own_bonds_Å": {"C1–H2": 1.1, "C1–H3": 1.1, "C1–H4": 1.1, "C1–O5": 1.42}, "bader_charge_e": -0.23, "bader_charges_e": {"C1": 0.47, "H2": 0.03, "H3": 0.03, "H4": 0.02, "O5": -0.92, "H6": 0.14}, "work_function_eV": {"the_layer_alone": 5.68, "with_it": 5.5}, "wavenumbers_cm-1": "589i 105 118 159 196 270 427 525 807 981 1099 1114 1394 1408 1420 2901 2969 2987", "to_the_nearest_spectators_Å": ["H6–Cl(l) 2.70", "H4–Cl(l) 2.75", "H2–Cl(l) 2.95"], "structure_Å": "C1 0.00 0.00 2.21; H2 0.99 0.37 2.52; H3 -0.33 -0.78 2.92; H4 -0.73 0.83 2.24; O5 0.08 -0.60 0.93; H6 -1.26 -1.23 0.34; Rh(s) 0.79 0.32 -0.73; Rh(s) -2.75 -2.09 0.10; Cl(l) -3.47 -0.55 1.74; Cl(l) -2.30 2.84 1.21; Cl(l) 2.65 2.70 1.77"}}, "doubts": ["The barrier to getting through the layer from the gas has no estimate here, and may be what limits this step."], "run_times": ["a search for a fragment's layers with the learned potential PET-MAD (90 atoms): 3,252 s on 16 vCPUs (AMD EPYC).", "anneals by molecular dynamics, and relaxations with a learned potential, and not DFT (78 atoms): 102 s on one shared H100.", "relaxations with a learned potential, and not DFT (78 atoms): 1 s on one shared H100.", "rev-vdW-DF2 relaxation of a slab in our DFT code, 4 runs (78 atoms): 85 to 139 s each on 16 vCPUs (AMD EPYC).", "rev-vdW-DF2 single point on a slab in our DFT code, with a search for lower electronic states, 3 runs (78 to 84 atoms): 26 to 1,200 s each on 16 vCPUs (AMD EPYC, Intel Xeon).", "a search for a fragment's poses with the learned potential PET-MAD (78 atoms): 266 s on 16 vCPUs (Intel Xeon).", "a search for a step's saddles with the learned potential PET-MAD, 2 runs (78 to 84 atoms): 637 to 1,191 s each on 16 vCPUs (AMD EPYC, Intel Xeon).", "a search for a fragment's poses among spectators with the learned potential PET-MAD (84 atoms): 523 s on 16 vCPUs (Intel Xeon).", "rev-vdW-DF2 search for a saddle and its ends in our DFT code, with the learned potential PET-MAD choosing the steps (84 atoms): 875 s on 16 vCPUs (AMD EPYC).", "r²SCAN+rVV10 single point on a slab in our DFT code, with a search for lower electronic states, 2 runs (78 to 84 atoms): 232 to 249 s each on 16 vCPUs (AMD EPYC).", "optB88-vdW single point on a slab in our DFT code, with a search for lower electronic states, 2 runs (78 to 84 atoms): 74 to 88 s each on 16 vCPUs (AMD EPYC).", "RPBE single point on a slab in our DFT code, with a search for lower electronic states, 2 runs (78 to 84 atoms): 60 to 66 s each on 16 vCPUs (AMD EPYC).", "rev-vdW-DF2 force constants of an adsorbate by finite differences in our DFT code (84 atoms): 2,109 s on 16 vCPUs (Intel Xeon)."]}